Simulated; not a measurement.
{"material": "amorphous SiO₂/largely crystalline HfO₂ with an oxide layer of 75% W and 25% Nb", "family": "dipole layers between amorphous silica and largely crystalline hafnia", "design": {"dopant": "W", "codopant": "Nb", "share": 25}, "added_cations_1e14_per_cm2": {"Nb": 1.81, "W": 5.44}, "method": "Learned potentials made this structure. NEP89 quenched the two films, and PET-MAD relaxed them, and then, with every mass set to 25 u, melted the middle of the stack at 5000 K, held it at 3200 K for 4.5 ps, cooled it to 1400 K in 9 ps and then to 100 K, and relaxed it. r²SCAN at 500 eV (PAW, Γ point, dipole correction) then relaxed it for up to 12 steps, towards 0.12 eV/Å. Atoms tagged 0 stayed where the potentials put them, and those tagged 2 moved as one body. The undoped stacks' and crystalline oxides' values were calculated beforehand in the DFT code, with the same PAW files. A threshold shift is the vacuum step of a blank, which is the same stack with a layer of HfO₂, less this stack's.", "check_against_measurements": "This method missed its check: for six elements, differences between mean shifts were 0.32 V off, where 0.25 was allowed and predicting no change gives 0.44. That supports a large change's direction, and not its size. The other quantities are unchecked. No measured shift was compared for Nb. No measured shift was compared for W.", "limits": "There is no silicon channel, gate metal or fixed charge, and the layer was put at the interface by hand. The potentials have no explicit long-range electrostatics. PET-MAD's energies favour large dipoles more than r²SCAN's do, so it probably exaggerates differences between layers. The slab's free faces can set its gap. The melt's height is fixed by an assumed volume for each oxide, which the added thickness mostly repeats.", "note": "This is one small glass. Its step scatters from glass to glass by 0.6 to 1.2 V, depending on the layer, so only the mean of many is a prediction. A state's shares are as the DFT code divides it among the atoms, and another division would give other shares.", "zero_of_the_shifts": "The blank only adds HfO₂ to HfO₂, which should shift nothing, yet its vacuum step lies 0.26 ± 0.05 V from that of the stack with no layer, for an unknown cause. So the zero of these shifts is unsure by about that much, and those from the blank were mostly more negative than the measured ones. This layer's mean shift is negative from the blank and positive from the stack with no layer, so the calculation doesn't show which way it moves a threshold.", "threshold_shift_of_all_cells_V": {"mean": -0.154, "standard_error": 0.077, "cells": 127, "mean_from_the_stack_with_no_layer": 0.11}, "r2SCAN": {"vacuum_step_hafnia_less_silica_eV": -1.137, "slab_gap_eV": 2.94, "highest_filled_state_shares": {"Si": 0.0, "O": 0.96, "Hf": 0.04, "W": 0.0, "Nb": 0.0}, "lowest_empty_state_shares": {"Si": 0.0, "O": 0.37, "Hf": 0.06, "W": 0.55, "Nb": 0.02}, "threshold_shift_V": -0.256, "largest_force_left_eV_per_angstrom": 0.1, "dopants": {"Nb": {"effective_coordination_number": 4.21, "oxygen_bond_angstrom": 1.893, "share_of_its_oxygens_on_Si": 0.0, "share_of_its_oxygens_on_Hf": 0.4}, "W": {"effective_coordination_number": 4.31, "oxygen_bond_angstrom": 1.822, "share_of_its_oxygens_on_Si": 0.0, "share_of_its_oxygens_on_Hf": 0.48}}, "Si_O_Si_bridges": 48, "oxygens_on_one_Si": 0, "O_O_bonds": 0}, "structure_from_the_learned_potentials": {"cell_angstrom": [10.5, 10.5, 30.0], "elements": "Si O O O O O O O O O Si Si O Si O O O O O Si O O Si Si Si O O Si O O O O O Si Si Si Si O O O Si O Si O O Si O Si O O O O O O O Si Si O O Si O Si Si O O Si O O O O O Si Hf Hf O Hf Hf O O O Hf O Hf O O O O O O O O O O O Hf Hf O O O O O O O O O O O Hf O O O Hf O Hf Hf O Hf O O Hf O Hf Hf O O Hf O O Hf O O Hf Hf O Hf O O O Hf O Hf O O Hf O W O W O O O W O O Nb Nb W O O O O O O O O O O W W O O O O O O", "tags": "0100100000001111101000011001101000111101010101101010101100100110000111101112121222122222222111221122211212211212121112121222111221112121111212211111111111111111111111111111111", "positions_angstrom": [[1.001, 0.464, 6.005], [0.782, 9.291, 9.745], [0.733, 9.462, 5.378], [10.414, 1.648, 5.663], [2.734, 8.971, 11.583], [9.079, 9.995, 8.342], [3.467, 5.588, 7.217], [7.79, 6.24, 5.017], [2.524, 7.428, 5.392], [0.857, 7.606, 7.33], [3.625, 1.691, 6.468], [9.263, 5.832, 5.599], [9.147, 1.878, 12.058], [4.178, 9.603, 11.359], [6.478, 6.931, 14.282], [4.182, 0.567, 12.054], [6.944, 4.458, 17.312], [1.061, 4.887, 7.566], [0.601, 0.03, 12.015], [0.24, 6.236, 7.959], [2.949, 3.075, 6.955], [9.174, 3.035, 7.696], [0.988, 7.881, 5.727], [8.143, 5.308, 11.044], [2.353, 3.763, 11.007], [4.939, 6.402, 5.068], [7.831, 2.153, 5.639], [0.09, 1.47, 11.38], [0.316, 6.416, 9.538], [4.55, 7.909, 7.149], [4.885, 1.864, 9.856], [6.599, 3.22, 7.696], [0.977, 0.293, 7.611], [2.572, 4.368, 7.829], [7.73, 2.526, 11.529], [0.05, 10.431, 8.861], [0.513, 6.216, 11.136], [7.28, 6.643, 11.374], [10.41, 6.859, 5.007], [7.406, 9.028, 10.207], [3.802, 6.824, 6.184], [7.786, 2.345, 9.91], [9.294, 2.764, 6.073], [8.056, 4.836, 9.461], [5.089, 1.95, 5.801], [6.417, 7.845, 10.751], [1.216, 2.651, 11.431], [7.906, 3.385, 8.674], [1.771, 5.226, 11.46], [3.947, 0.714, 7.702], [1.709, 8.423, 16.125], [9.305, 6.053, 7.224], [10.373, 1.228, 9.797], [6.349, 5.993, 7.179], [2.681, 3.953, 9.406], [4.781, 1.975, 11.475], [7.565, 9.588, 8.673], [6.233, 4.165, 5.242], [0.586, 7.698, 11.809], [6.339, 5.727, 5.572], [6.504, 0.295, 8.447], [4.976, 0.56, 8.91], [1.148, 9.14, 11.318], [2.498, 0.951, 5.557], [7.126, 8.416, 7.654], [6.422, 2.822, 6.109], [9.533, 4.225, 5.347], [9.642, 5.52, 11.587], [5.632, 7.211, 9.476], [3.749, 3.225, 11.719], [4.491, 9.778, 9.781], [5.906, 7.376, 7.884], [1.852, 2.656, 20.855], [8.855, 7.802, 20.866], [1.366, 2.49, 16.735], [8.826, 6.976, 24.564], [5.234, 7.859, 20.84], [1.822, 8.23, 22.98], [3.573, 9.34, 21.314], [1.826, 0.255, 23.175], [3.575, 9.642, 23.464], [5.325, 8.23, 22.982], [0.144, 0.059, 19.736], [0.078, 5.826, 24.988], [3.575, 3.019, 24.935], [8.825, 5.503, 23.178], [0.075, 8.266, 24.937], [5.324, 2.979, 22.978], [7.071, 3.018, 24.934], [7.075, 8.268, 24.939], [3.576, 0.579, 24.988], [8.973, 0.095, 15.508], [3.551, 4.052, 21.31], [8.848, 6.456, 19.32], [3.576, 4.391, 23.464], [0.075, 9.641, 23.466], [5.324, 3.971, 19.433], [3.646, 6.724, 21.071], [0.076, 3.018, 24.933], [7.074, 0.579, 24.993], [1.826, 2.981, 22.979], [7.016, 6.848, 20.984], [0.075, 6.777, 21.122], [3.576, 5.828, 24.991], [1.846, 6.454, 19.407], [8.824, 8.23, 22.982], [5.327, 0.254, 23.174], [8.87, 2.778, 20.894], [3.615, 1.528, 21.007], [5.324, 5.505, 23.175], [3.372, 10.35, 17.219], [7.075, 9.641, 23.468], [8.81, 9.35, 19.591], [1.827, 6.975, 24.562], [7.132, 5.227, 19.469], [1.836, 3.938, 19.331], [5.752, 8.094, 17.542], [8.824, 0.254, 23.179], [6.884, 9.488, 21.149], [5.326, 1.726, 24.562], [7.132, 4.132, 21.278], [8.825, 1.726, 24.564], [5.325, 6.976, 24.564], [7.074, 5.829, 24.988], [3.788, 9.364, 14.414], [5.322, 2.633, 20.889], [4.786, 8.909, 19.147], [0.076, 0.578, 24.989], [1.826, 1.728, 24.562], [1.763, 9.245, 19.403], [0.116, 9.299, 21.37], [3.466, 0.004, 19.57], [7.074, 4.392, 23.463], [0.083, 4.098, 21.302], [0.076, 4.391, 23.463], [8.863, 3.98, 19.328], [7.122, 1.568, 21.149], [1.281, 0.487, 15.047], [1.829, 7.872, 20.871], [1.828, 5.506, 23.172], [0.086, 5.329, 19.573], [3.571, 8.269, 24.934], [8.824, 2.98, 22.98], [3.56, 5.243, 19.551], [6.304, 1.956, 12.062], [4.831, 7.682, 14.456], [7.602, 4.083, 11.929], [1.78, 4.346, 16.788], [5.503, 0.896, 19.489], [3.282, 5.065, 17.491], [10.353, 0.445, 17.68], [6.174, 3.003, 16.328], [6.365, 4.15, 14.896], [5.358, 8.523, 11.864], [7.219, 0.204, 16.116], [7.395, 5.711, 15.64], [7.257, 0.17, 19.727], [4.437, 7.268, 16.161], [6.117, 9.211, 15.712], [1.837, 4.764, 15.144], [7.302, 7.02, 17.054], [3.812, 6.679, 13.557], [9.013, 5.56, 15.156], [8.724, 1.23, 19.427], [1.821, 1.22, 19.356], [5.407, 6.519, 19.021], [0.061, 1.56, 21.113], [10.444, 1.355, 16.178], [2.565, 9.825, 15.722], [9.345, 2.656, 15.945], [0.362, 5.186, 17.465], [6.404, 1.499, 15.054], [4.518, 2.836, 16.697], [6.94, 9.814, 18.011], [7.085, 1.707, 17.392]]}, "structure_after_r2SCAN": {"cell_angstrom": [10.5, 10.5, 30.0], "elements": "Si O O O O O O O O O Si Si O Si O O O O O Si O O Si Si Si O O Si O O O O O Si Si Si Si O O O Si O Si O O Si O Si O O O O O O O Si Si O O Si O Si Si O O Si O O O O O Si Hf Hf O Hf Hf O O O Hf O Hf O O O O O O O O O O O Hf Hf O O O O O O O O O O O Hf O O O Hf O Hf Hf O Hf O O Hf O Hf Hf O O Hf O O Hf O O Hf Hf O Hf O O O Hf O Hf O O Hf O W O W O O O W O O Nb Nb W O O O O O O O O O O W W O O O O O O", "tags": "0100100000001111101000011001101000111101010101101010101100100110000111101112121222122222222111221122211212211212121112121222111221112121111212211111111111111111111111111111111", "positions_angstrom": [[1.001, 0.464, 6.005], [0.784, 9.291, 9.737], [0.733, 9.462, 5.378], [10.414, 1.648, 5.663], [2.743, 8.961, 11.558], [9.079, 9.995, 8.342], [3.467, 5.588, 7.217], [7.79, 6.24, 5.017], [2.524, 7.428, 5.392], [0.857, 7.606, 7.33], [3.625, 1.691, 6.468], [9.263, 5.832, 5.599], [9.151, 1.869, 12.046], [4.203, 9.576, 11.383], [6.752, 6.574, 14.063], [4.218, 0.536, 12.081], [7.181, 4.044, 17.047], [1.061, 4.887, 7.566], [0.608, 0.034, 11.995], [0.24, 6.236, 7.959], [2.949, 3.075, 6.955], [9.174, 3.035, 7.696], [0.988, 7.881, 5.727], [8.173, 5.3, 11.022], [2.362, 3.763, 11.007], [4.939, 6.402, 5.068], [7.831, 2.153, 5.639], [0.094, 1.475, 11.364], [0.314, 6.424, 9.537], [4.55, 7.909, 7.149], [4.863, 1.843, 9.864], [6.599, 3.22, 7.696], [0.977, 0.293, 7.611], [2.572, 4.368, 7.829], [7.735, 2.523, 11.523], [0.049, 10.431, 8.859], [0.528, 6.214, 11.132], [7.331, 6.648, 11.329], [10.41, 6.859, 5.007], [7.412, 9.033, 10.205], [3.802, 6.824, 6.184], [7.787, 2.343, 9.904], [9.294, 2.764, 6.073], [8.077, 4.835, 9.443], [5.089, 1.95, 5.801], [6.443, 7.831, 10.726], [1.212, 2.658, 11.412], [7.906, 3.385, 8.674], [1.79, 5.233, 11.451], [3.947, 0.714, 7.702], [1.877, 7.859, 15.953], [9.305, 6.053, 7.224], [10.374, 1.232, 9.785], [6.349, 5.993, 7.179], [2.692, 3.955, 9.404], [4.779, 1.958, 11.481], [7.565, 9.588, 8.673], [6.233, 4.165, 5.242], [0.59, 7.699, 11.805], [6.339, 5.727, 5.572], [6.504, 0.295, 8.447], [4.974, 0.546, 8.915], [1.154, 9.14, 11.307], [2.498, 0.951, 5.557], [7.126, 8.416, 7.654], [6.422, 2.822, 6.109], [9.533, 4.225, 5.347], [9.666, 5.499, 11.58], [5.638, 7.2, 9.471], [3.743, 3.202, 11.724], [4.522, 9.762, 9.805], [5.906, 7.376, 7.884], [2.01, 2.092, 20.606], [9.026, 7.234, 20.628], [1.571, 1.987, 16.418], [8.984, 6.37, 24.323], [5.405, 7.284, 20.597], [1.98, 7.624, 22.739], [3.734, 8.752, 21.075], [1.983, -0.351, 22.934], [3.733, 9.036, 23.223], [5.483, 7.624, 22.741], [0.306, -0.506, 19.494], [0.236, 5.22, 24.747], [3.733, 2.413, 24.694], [8.983, 4.897, 22.937], [0.233, 7.66, 24.696], [5.481, 2.374, 22.738], [7.229, 2.412, 24.693], [7.232, 7.662, 24.698], [3.734, -0.027, 24.747], [9.15, -0.393, 15.281], [3.717, 3.472, 21.052], [9.02, 5.911, 19.075], [3.733, 3.785, 23.222], [0.233, 9.035, 23.225], [5.489, 3.427, 19.169], [3.816, 6.146, 20.81], [0.234, 2.412, 24.692], [7.232, -0.027, 24.752], [1.983, 2.375, 22.738], [7.184, 6.263, 20.749], [0.236, 6.193, 20.89], [3.734, 5.222, 24.75], [2.001, 5.901, 19.167], [8.982, 7.624, 22.741], [5.485, -0.351, 22.933], [9.024, 2.206, 20.649], [3.778, 0.96, 20.782], [5.482, 4.899, 22.934], [3.54, 9.822, 17.026], [7.232, 9.035, 23.227], [8.952, 8.803, 19.363], [1.984, 6.369, 24.321], [7.294, 4.689, 19.23], [2.005, 3.379, 19.075], [5.923, 7.626, 17.29], [8.982, -0.352, 22.938], [7.03, 8.902, 20.926], [5.484, 1.12, 24.321], [7.277, 3.538, 21.028], [8.983, 1.12, 24.322], [5.482, 6.37, 24.323], [7.231, 5.223, 24.747], [3.902, 8.887, 14.212], [5.482, 2.084, 20.639], [5.002, 8.395, 18.931], [0.234, -0.028, 24.748], [1.984, 1.122, 24.321], [1.931, 8.689, 19.172], [0.269, 8.706, 21.116], [3.637, -0.55, 19.355], [7.232, 3.786, 23.222], [0.248, 3.508, 21.054], [0.234, 3.786, 23.222], [9.021, 3.426, 19.095], [7.283, 0.974, 20.946], [1.42, -0.083, 14.837], [1.991, 7.301, 20.628], [1.986, 4.9, 22.931], [0.247, 4.766, 19.338], [3.729, 7.663, 24.693], [8.982, 2.374, 22.739], [3.723, 4.686, 19.294], [6.306, 1.96, 12.043], [5.077, 7.279, 14.194], [7.611, 4.085, 11.901], [1.936, 3.854, 16.517], [5.668, 0.389, 19.249], [3.428, 4.569, 17.239], [10.541, -0.025, 17.457], [6.454, 2.603, 16.002], [6.819, 3.738, 14.59], [5.388, 8.469, 11.867], [7.39, -0.236, 15.863], [7.696, 5.351, 15.394], [7.402, -0.388, 19.524], [4.658, 6.77, 15.869], [6.236, 8.806, 15.459], [1.968, 4.329, 14.887], [7.512, 6.633, 16.826], [4.16, 6.242, 13.22], [9.328, 5.294, 14.958], [8.838, 0.686, 19.165], [1.986, 0.661, 19.127], [5.589, 5.999, 18.756], [0.208, 0.979, 20.862], [10.609, 0.862, 15.942], [2.698, 9.28, 15.548], [9.509, 2.164, 15.721], [0.503, 4.634, 17.231], [6.671, 1.074, 14.75], [4.77, 2.518, 16.24], [7.116, 9.364, 17.744], [7.235, 1.279, 17.11]]}, "run_times": ["melt and quench of 2 cells with the learned potential PET-MAD, 64 runs (175 atoms): 2,221 to 6,387 s each on 4 vCPUs (AMD EPYC, Intel Xeon).", "r²SCAN relaxation, 128 runs (175 atoms): 112 to 1,471 s each on 16 vCPUs (AMD EPYC, Intel Xeon).", "HSE06 single point, 4 runs (175 atoms): 628 to 1,194 s each on 16 vCPUs (AMD EPYC, Intel Xeon)."]}